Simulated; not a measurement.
{"title": "GeH₄(g) + H* → GeH₃* + H₂(g), at a surface N atom on H-covered InN(000-1)", "sort": "exchange with a surface group", "process": "epitaxy on InN from the vapour, or its doping, pretreatment or contamination", "equation": "GeH₄(g) + H* → GeH₃* + H₂(g)", "surface": "H-covered InN(000-1): the face that ends in N. Three top atoms in four bear H. The site is a surface N atom. In the equation, * marks a group on the surface.", "molecules": ["germane"], "series": [{"series": "exchange with a surface group, as the crystal changes (reaction: GeH₄(g) + H* → GeH₃* + H₂(g); face: (000-1); cover of the other sites: H; at a surface N atom, with one top atom in four uncovered)", "what_changes": "the crystal", "here": "InN"}, {"series": "exchange with a surface group, as the reaction changes (crystal: InN; face: (000-1); cover of the other sites: H; at a surface N atom, with one top atom in four uncovered)", "what_changes": "the reaction", "here": "GeH₄(g) + H* → GeH₃* + H₂(g)"}, {"series": "exchange with a surface group, as the face changes (reaction: GeH₄(g) + H* → GeH₃* + H₂(g); crystal: InN; cover of the other sites: H)", "what_changes": "the face", "here": "(000-1), at a surface N atom, with one top atom in four uncovered"}], "method": {"slab": "The slab has 8 atomic layers, and was built at the bulk's r²SCAN+rVV10 lattice constants. Its lowest two layers are held, as is the underside's ending of H on three dangling bonds in four and NH₃ on the fourth. The top's reconstruction and cover were chosen, and weren't tested against others. For this record DFT relaxed all but the 45 held atoms of the slab's 126 (In₄₈N₅₁H₂₇), in a periodic cell of 12.25 by 12.25 Å at 120° (1.30 nm²) that is 30 Å high.", "dft": "Plane-wave PAW DFT in our DFT code, with a cutoff of 510 eV (around which the plane waves fade out), a 2×2 mesh of k-points shifted from Γ by 0.5 and 0.5 of a step, Gaussian smearing of 0.02 eV and a dipole correction. Each gas is one molecule in a box, at the same cutoff. Structures were converged on r²SCAN+rVV10's own forces, to 0.03 eV/Å unless a doubt says otherwise, by our optimiser, in which a learned potential only chooses the next point. Each energy is then a single point with a search for lower electronic states, magnetic ones included. The values in HSE06-D3(BJ), rev-vdW-DF2 and RPBE are such single points on r²SCAN+rVV10's structures, and not those methods' own minima or saddles. RPBE has no dispersion term, so can put a state that dispersion binds, as it does a large adsorbed molecule, far too high.", "search": "Paths were searched with the potential PET-MAD (PET-MAD-S 1.6, learned from r²SCAN without spin), with D3(BJ) added. From 2 choices of reacting atoms it relaxed 101 poses with the bonds half made, tried to climb from 16 of them to saddles, and drove the bonds from 10 other starts, and found 7 paths, repeats included. The choices were of these sorts: the molecule's H atom bonds to the surface group's H atom, and the rest of the molecule stays on the surface; the molecule's Ge atom gives one of its own H atoms to the leaving group, and takes the surface's. One of the lowest paths was then tried in DFT. Each saddle has a negative curvature in DFT, and was followed down on both sides. A lower path, or another reaction altogether, may exist. Any barrier between the gas and the path's start wasn't searched for in DFT.", "zero_point_terms": "They are harmonic, from the vibrations of 10 atoms at and around the reacting bonds, with all the others held. Each is for r²SCAN+rVV10's own states, and needn't suit a method whose value is between others. ", "warnings": "The optimiser's points go through the program's interface for dynamics, which can warn of a trajectory's energy whenever the search jumps to an unrelated structure. A real change of electronic state at a given structure shows against its single point, and is then listed as a doubt."}, "known_errors": ["This sort of step hasn't been checked against measurements. Where 17 of our saddles' energies from the gas were set against experiments, mostly for small molecules on silicon and metals, r²SCAN+rVV10 was off by 0.38 eV on average (70% of their mean size), and too low in 16. On the same structures the error was 0.30 eV (55%) in rev-vdW-DF2, 0.28 eV (51%) in RPBE.", "In 94 random steps of this kind, a second search with two to four times the tries found a path more than 0.1 eV lower, or one with no barrier, in 6, where barriers averaged 1.0 eV. Six slower ones hadn't ended, and neither search can find a mechanism that wasn't among its routes.", "On our structures, mostly of non-metals, VASP's single points repeated 133 of r²SCAN+rVV10's barriers to 0.008 eV on average (1% of their mean size), and 159 reaction energies to 0.012 eV (1%). A finer k-mesh moved such values by under 0.01 eV on average (under 1%), and by 0.17 eV at most.", "Energies are electronic ones, extrapolated to no smearing, with no zero-point, thermal or entropy terms and no spin–orbit coupling. They hold for this slab and coverage, and the slab's size wasn't varied for this case."], "doubts": ["Some of these results are doubtful; see the notes after them."], "reacting_bonds": {"site_and_mechanism": "the molecule's H atom bonds to the surface group's H atom, and the rest of the molecule stays on the surface", "bonds_to_form": ["H128–H125"], "bonds_to_break": ["Ge127–H128", "N6–H125"], "pairs_that_the_search_drew_together": ["Ge127–N6"]}, "outcome": "One saddle was found on the path.", "values": [{"quantity": "barrier, for a part of the step", "definition": "The energy of the saddle less that of the adsorbed complex. The path itself starts 0.39 eV above the latter, and no barrier between those two was calculated.", "eV": {"r²SCAN+rVV10": 0.98, "HSE06-D3(BJ)": 0.99, "rev-vdW-DF2": 0.99, "RPBE": 1.3}, "agreement": "The slab's 3 methods with dispersion span 0.01 eV, or 1% of r²SCAN+rVV10's value.", "zero_point_term_to_add_eV": {"r²SCAN+rVV10": -0.2}}, {"quantity": "saddle's energy from the gas, for a part of the step", "definition": "The energy of the saddle less that of the reactants apart. It's negative where the saddle lies below the gas's level.", "eV": {"r²SCAN+rVV10": 0.66, "HSE06-D3(BJ)": 0.57, "rev-vdW-DF2": 0.73, "RPBE": 1.4}, "agreement": "The slab's 3 methods with dispersion agree on the sign, and span 0.16 eV, or 24% of r²SCAN+rVV10's value. RPBE, without dispersion, has the same sign as r²SCAN+rVV10.", "zero_point_term_to_add_eV": {"r²SCAN+rVV10": -0.17}}, {"quantity": "reverse barrier, for a part of the step", "definition": "The energy of the saddle less that of the path's end.", "eV": {"r²SCAN+rVV10": 0.63, "HSE06-D3(BJ)": 0.58, "rev-vdW-DF2": 0.67, "RPBE": 0.81}, "agreement": "The slab's 3 methods with dispersion span 0.09 eV, or 14% of r²SCAN+rVV10's value.", "zero_point_term_to_add_eV": {"r²SCAN+rVV10": -0.06}}, {"quantity": "largest rise", "definition": "Each method's own largest rise from one state to a later one, between the reactants and the products, among the states that it calculated. In r²SCAN+rVV10 it's from the adsorbed complex to the saddle.", "eV": {"r²SCAN+rVV10": 0.98, "HSE06-D3(BJ)": 0.99, "rev-vdW-DF2": 0.99, "RPBE": 1.4}, "agreement": "The slab's 3 methods with dispersion span 0.01 eV, or 1% of r²SCAN+rVV10's value.", "zero_point_term_to_add_eV": {"r²SCAN+rVV10": -0.2}}, {"quantity": "adsorption energy", "definition": "The energy of the adsorbed complex less that of the reactants apart. It's negative where the gas binds, before it reacts. Only places near the reacting sites were searched.", "eV": {"r²SCAN+rVV10": -0.31, "HSE06-D3(BJ)": -0.43, "rev-vdW-DF2": -0.26, "RPBE": 0.1}, "agreement": "The slab's 3 methods with dispersion agree on the sign, and span 0.17 eV, or 55% of r²SCAN+rVV10's value. RPBE, without dispersion, has the opposite sign to r²SCAN+rVV10.", "zero_point_term_to_add_eV": {"r²SCAN+rVV10": 0.03}}, {"quantity": "reaction energy", "definition": "The energy of the products apart less that of the reactants apart. It's negative where the step releases energy. The surface after was relaxed from this path's end, and may not be in its lowest form.", "eV": {"r²SCAN+rVV10": 0.14, "HSE06-D3(BJ)": 0.12, "rev-vdW-DF2": 0.16, "RPBE": 0.57}, "agreement": "The slab's 3 methods with dispersion agree on the sign, and span 0.04 eV, or 29% of r²SCAN+rVV10's value. RPBE, without dispersion, has the same sign as r²SCAN+rVV10.", "zero_point_term_to_add_eV": {"r²SCAN+rVV10": -0.19}}, {"quantity": "reaction energy to the lowest product found", "definition": "The same equation's energy, to the lowest product of a separate search over sites and conformers, which a learned potential proposed and DFT relaxed. No path to that product was calculated. This case's series take this value. In it N6 is bonded to Ge127, In17, In16 and In20; Ge127 is bonded to H130, H131, H129 and N6.", "eV": {"r²SCAN+rVV10": 0.04, "HSE06-D3(BJ)": 0.01, "rev-vdW-DF2": 0.07, "RPBE": 0.48}, "agreement": "The slab's 3 methods with dispersion agree on the sign, and span 0.06 eV. RPBE, without dispersion, has the same sign as r²SCAN+rVV10."}, {"quantity": "reaction energy before anything leaves", "definition": "The energy of the path's end less that of the reactants apart.", "eV": {"r²SCAN+rVV10": 0.04, "HSE06-D3(BJ)": -0.01, "rev-vdW-DF2": 0.06, "RPBE": 0.59}, "agreement": "The slab's 3 methods with dispersion lie on both sides of zero, and span 0.07 eV. RPBE, without dispersion, has the same sign as r²SCAN+rVV10.", "zero_point_term_to_add_eV": {"r²SCAN+rVV10": -0.11}}, {"quantity": "desorption energy of what leaves", "definition": "The energy of the products apart less that of the path's end. It includes the surface's relaxation afterwards, and no barrier to it was searched for.", "eV": {"r²SCAN+rVV10": 0.11, "HSE06-D3(BJ)": 0.13, "rev-vdW-DF2": 0.1, "RPBE": -0.02}, "agreement": "The slab's 3 methods with dispersion agree on the sign, and span 0.03 eV, or 27% of r²SCAN+rVV10's value.", "zero_point_term_to_add_eV": {"r²SCAN+rVV10": -0.08}}], "notes": ["No rate is given, since the barrier or the vibrations that were calculated don't support one."], "states": {"about": "All of these are r²SCAN+rVV10's, unless a key names another method. An atom's number is its place in the cell, and a bonded neighbour is any atom within about 1.3 times the sum of the covalent radii, which at a saddle can be a mere contact. Energies count from the surface before the step, with any arriving gas far away. An imaginary wavenumber is from DFT's curvature along a direction that the optimiser's model gave, so its size is a lower limit. Stiff vibrations are the harmonic ones above 1300 cm⁻¹, of the atoms around the reacting bonds alone. A slab's gap and edges are those of the whole thin slab at its k-points, surface states and underside included, so they aren't the material's own. Those points omit Γ, so they can overstate even the slab's gap, and serve only to compare states. Where a molecule has no bound empty level, its LUMO is a state of its box. The dipole is the whole cell's, and is positive where its positive end is on top.", "in_order": [{"state": "the surface before the step", "is": "a minimum", "lengths_Å": {"N6–H125": 1.02}, "stiff_vibrations_per_cm": [3434], "bonded_neighbours_Å": {"N6": "H125 1.02, In17 2.16, In16 2.17, In20 2.17", "H125": "N6 1.02"}, "bader_charges_e": {"N6": -1.41, "H125": 0.34}, "gap_eV": {"r²SCAN+rVV10": 1.37, "HSE06-D3(BJ)": 1.98}, "band_edges_from_the_vacuum_eV": {"r²SCAN+rVV10": {"highest_filled": -4.44, "lowest_empty": -3.08}, "HSE06-D3(BJ)": {"highest_filled": -4.82, "lowest_empty": -2.84}}, "dipole_e_Å": 0.2}, {"state": "the arriving gas", "is": "a molecule of GeH₄", "lengths_Å": {"Ge127–H128": 1.52}, "stiff_vibrations_per_cm": [2165, 2175, 2176, 2176], "bonded_neighbours_Å": {"Ge127": "H128 1.52, H131 1.52, H130 1.52, H129 1.52", "H128": "Ge127 1.52"}, "bader_charges_e": {"Ge127": 1.32, "H128": -0.33}, "homo_lumo_gap_eV": {"r²SCAN+rVV10": 8.5, "HSE06-D3(BJ)": 8.66}}, {"state": "the adsorbed complex", "is": "a minimum off the path, the lowest that was found with the gas whole, which may lie at another site", "energy_eV": -0.31, "lengths_Å": {"Ge127–H128": 1.52, "Ge127–N1": 3.01, "H131–In16": 3.16}, "stiff_vibrations_per_cm": [2075, 2140, 2151, 2157, 3435], "bonded_neighbours_Å": {"N1": "In23 2.09, In13 2.09, In16 2.09", "In16": "N1 2.09, N28 2.16, N6 2.17, N4 2.17", "Ge127": "H130 1.52, H128 1.52, H131 1.52, H129 1.54", "H128": "Ge127 1.52", "H131": "Ge127 1.52"}, "bader_charges_e": {"N1": -1.5, "In16": 1.57, "Ge127": 1.37, "H128": -0.34, "H131": -0.35, "sum over the atoms from the gas": -0.03}, "gap_eV": {"r²SCAN+rVV10": 1.37, "HSE06-D3(BJ)": 2.0}, "dipole_e_Å": 0.04}, {"state": "the path's start", "is": "a minimum", "energy_eV": 0.08, "lengths_Å": {"H128–H125": 2.33, "Ge127–H128": 1.8, "N6–H125": 1.02, "Ge127–N6": 4.11}, "other_bonds_since_the_reactants": "N10–Ge127 and In20–H128 formed"}, {"state": "intermediate 1", "is": "a minimum", "energy_eV": 0.02, "lengths_Å": {"H128–H125": 2.27, "Ge127–H128": 2.57, "N6–H125": 1.02, "Ge127–N6": 4.47}, "other_bonds_since_the_reactants": "N10–Ge127 and In20–H128 formed"}, {"state": "the saddle", "is": "a saddle", "energy_eV": 0.66, "lengths_Å": {"H128–H125": 1.07, "Ge127–H128": 2.9, "N6–H125": 1.25, "Ge127–N6": 4.16}, "angles_deg": {"Ge127–H128–H125": 111, "N6–H125–H128": 160}, "imaginary_wavenumber_per_cm": 1126, "stiff_vibrations_per_cm": [1310, 1495, 2021, 2132, 2144], "bonded_neighbours_Å": {"N6": "H125 1.25, In17 2.10, In20 2.12, In16 2.13", "H125": "N6 1.25", "Ge127": "H129 1.52, H131 1.52, H130 1.55, N10 1.87", "H128": "none"}, "bader_charges_e": {"N6": -1.45, "H125": 0.33, "Ge127": 1.53, "H128": -0.46}, "gap_eV": {"r²SCAN+rVV10": 0.82, "HSE06-D3(BJ)": 1.3}, "dipole_e_Å": -0.21, "other_bonds_since_the_reactants": "N10–Ge127 formed"}, {"state": "the path's end", "is": "a minimum", "energy_eV": 0.04, "lengths_Å": {"H128–H125": 0.75, "Ge127–H128": 3.96, "N6–H125": 2.53, "Ge127–N6": 3.98}, "stiff_vibrations_per_cm": [2069, 2095, 2118, 4259], "bonded_neighbours_Å": {"N6": "In20 2.07, In17 2.08, In16 2.10", "H125": "H128 0.75", "Ge127": "H129 1.53, H131 1.53, H130 1.54, N10 1.86", "H128": "H125 0.75"}, "bader_charges_e": {"N6": -1.49, "H125": 0.04, "Ge127": 1.52, "H128": -0.06}, "gap_eV": {"r²SCAN+rVV10": 1.25, "HSE06-D3(BJ)": 1.89}, "dipole_e_Å": 0.04, "other_bonds_since_the_reactants": "N10–Ge127 formed"}, {"state": "the surface after the step", "is": "a minimum", "lengths_Å": {"Ge127–N6": 3.98}, "stiff_vibrations_per_cm": [2069, 2091, 2118], "bonded_neighbours_Å": {"N6": "In20 2.07, In17 2.08, In16 2.10", "Ge127": "H129 1.53, H131 1.53, H130 1.54, N10 1.86"}, "bader_charges_e": {"N6": -1.49, "Ge127": 1.52}, "gap_eV": {"r²SCAN+rVV10": 1.24, "HSE06-D3(BJ)": 1.88}, "band_edges_from_the_vacuum_eV": {"r²SCAN+rVV10": {"highest_filled": -4.5, "lowest_empty": -3.25}, "HSE06-D3(BJ)": {"highest_filled": -4.9, "lowest_empty": -3.02}}, "dipole_e_Å": 0.07, "other_bonds_since_the_reactants": "N10–Ge127 formed"}, {"state": "the leaving gas", "is": "a molecule of H₂", "lengths_Å": {"H128–H125": 0.74}, "stiff_vibrations_per_cm": [4424], "bonded_neighbours_Å": {"H125": "H128 0.74", "H128": "H125 0.74"}, "bader_charges_e": {"H125": 0.0, "H128": 0.0}, "homo_lumo_gap_eV": {"r²SCAN+rVV10": 10.91, "HSE06-D3(BJ)": 11.48}}]}, "structures": {"about": "Positions in Å of the reacting groups and the atoms that hold them, with the vacuum along +z. The slab is periodic in its plane, so two bonded atoms may be printed a cell apart. The minima and saddles are r²SCAN+rVV10's.", "the path's start": "N6 4.06 3.48 17.65; N10 4.06 7.12 17.70; In16 5.07 1.68 17.04; In17 2.03 3.53 16.99; In20 5.11 5.31 17.17; H125 4.05 3.50 18.67; Ge127 4.08 7.07 19.65; H128 4.97 5.54 19.33; H129 3.05 6.25 20.45; H130 3.27 8.48 19.68; H131 5.31 7.55 20.45", "the saddle": "N6 4.08 3.54 17.68; N10 4.09 7.09 17.75; In16 5.04 1.74 17.08; In17 2.08 3.52 17.03; In20 5.10 5.28 17.03; H125 4.43 3.91 18.82; Ge127 4.03 7.21 19.62; H128 4.93 4.46 19.59; H129 3.03 6.24 20.23; H130 3.51 8.64 19.92; H131 5.42 7.09 20.24", "the path's end": "N6 4.09 3.55 17.75; N10 4.09 7.08 17.73; In16 5.02 1.78 17.12; In17 2.13 3.53 17.05; In20 5.07 5.22 17.01; H125 5.36 3.59 19.93; Ge127 4.08 7.08 19.59; H128 5.84 3.65 20.51; H129 3.15 6.00 20.13; H130 3.61 8.45 20.10; H131 5.50 6.84 20.12"}, "notes_on_the_results": {"doubts": ["Ge127–H128 parted between the path's start and intermediate 1, where no saddle was located, so the saddles given are those of other parts of the step."]}, "run_times": ["relaxations with the learned potential PET-MAD and D3(BJ) (126 atoms): 24 s on 8 vCPUs (Intel Xeon).", "search for the step's paths with the learned potential PET-MAD and D3(BJ), 2 runs (131 atoms): 1,538 to 3,593 s each on 16 vCPUs (AMD EPYC).", "r²SCAN+rVV10 relaxation in our DFT code, with the learned potential PET-MAD choosing the steps, 8 runs (126 to 131 atoms): 82 to 295 s each on 16 vCPUs (AMD EPYC, Intel Xeon, Intel Xeon 6975P-C).", "r²SCAN+rVV10 single point in our DFT code, with a search for lower electronic states, 12 runs (126 to 131 atoms): 143 to 452 s each on 16 vCPUs (AMD EPYC, Intel Xeon, Intel Xeon 6975P-C).", "r²SCAN+rVV10 relaxation of a molecule in our DFT code, with the learned potential PET-MAD choosing the steps, 2 runs (2 to 5 atoms): 18 to 35 s each on 8 vCPUs (AMD EPYC, Intel Xeon).", "r²SCAN+rVV10 single point of a molecule in our DFT code, with a search for lower electronic states, 2 runs (2 to 5 atoms): 19 to 49 s each on 8 vCPUs (AMD EPYC, Intel Xeon).", "r²SCAN+rVV10 search for saddles and their ends in our DFT code, with the learned potential PET-MAD choosing the steps (131 atoms): 787 s on 16 vCPUs (AMD EPYC).", "search for the lowest product with the learned potential PET-MAD and D3(BJ), 2 runs (131 atoms): 224 to 236 s each on 16 vCPUs (AMD EPYC).", "rev-vdW-DF2 single point in our DFT code, with a search for lower electronic states, 2 runs (126 to 129 atoms): 107 to 575 s each on 16 vCPUs (AMD EPYC, Intel Xeon).", "RPBE single point in our DFT code, with a search for lower electronic states, 2 runs (126 to 129 atoms): 89 to 98 s each on 16 vCPUs (AMD EPYC).", "HSE06-D3(BJ) single point in our DFT code, with a search for lower electronic states, 2 runs (126 to 129 atoms): 24 to 31 s each on one H100.", "ωB97M-V single point in our DFT code, with a search for lower electronic states (129 atoms): 81 s on one H100.", "rev-vdW-DF2 single point of a molecule in our DFT code, with a search for lower electronic states, 2 runs (2 to 5 atoms): 11 s each on 8 vCPUs (AMD EPYC, AMD EPYC 9755).", "RPBE single point of a molecule in our DFT code, with a search for lower electronic states, 2 runs (2 to 5 atoms): 4 to 6 s each on 8 vCPUs (AMD EPYC, AMD EPYC 9755).", "HSE06-D3(BJ) single point of a molecule in our DFT code, with a search for lower electronic states, 2 runs (2 to 5 atoms): 14 to 16 s each on 8 vCPUs (AMD EPYC, AMD EPYC 9755).", "rev-vdW-DF2 single points on 4 structures in our DFT code, with a search for lower electronic states (131 atoms): 522 s on 16 vCPUs (AMD EPYC).", "RPBE single points on 4 structures in our DFT code, with a search for lower electronic states (131 atoms): 872 s on 16 vCPUs (Intel Xeon).", "HSE06-D3(BJ) single points on 4 structures in our DFT code, with a search for lower electronic states (131 atoms): 100 s on one H100.", "r²SCAN+rVV10 force constants by finite differences in our DFT code, 5 runs (126 to 131 atoms): 1,066 to 2,384 s each on 16 vCPUs (AMD EPYC, Intel Xeon, Intel Xeon 6975P-C).", "r²SCAN+rVV10 force constants by finite differences in our DFT code, 2 runs (2 to 5 atoms): 41 to 53 s each on 8 vCPUs (AMD EPYC, AMD EPYC 9755)."]}